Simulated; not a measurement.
{"formula": "NbFe4Ga", "space_group": "F-43m", "property": "magnetic ground state among collinear orders", "method": {"name": "r²SCAN", "program": "dft", "known_error": "On metals of V to Ni other than oxides and halides in our tests, it told rightly whether a magnet has a net moment or is an antiferromagnet in 82 of 96, made strong magnets' net moments 14% too large on average, and gave moments to 13 of 22 that have no magnetic order. Its competing phases and elements may have used any of our builds. Put on one zero, their energies agreed within 0.13 meV per atom in nine of ten, but about one magnetic run in fifty ended in another state."}, "notes": ["The moments are spins alone, and a site's is that within a sphere whose radius is about 0.4 of its atom's shortest bond.", "The polarisation is averaged over about 0.1 eV.", "Moments that are too large can reverse the polarisation's sign, as they do in iron.", "r²SCAN puts the magnetic metals Cr, Fe and Co too low in energy beside many of their compounds, so one that has been made can seem unstable, most of all where that element is among its competing phases.", "In our tests r²SCAN made most magnetic metals' net moments too large, a few by over half. A weak moment can be several times too large, and even a large one may not be real."], "caution": "Some of these results are doubtful; see the notes after them.", "structure": {"cell": {"a": 6.795}, "sites": [["Nb", "4a", 0, 0, 0], ["Fe", "16e", 0.6245, 0.6245, 0.6245], ["Ga", "4c", 0.25, 0.25, 0.25]], "relaxed_in": "r²SCAN", "starting_structure": "a calculated one from the Alexandria database"}, "values": {"magnetic_order": "ferrimagnetic", "kind_of_order_is_decided_in_this_method": true, "net_moment_μB_per_formula_unit": 7.83, "magnetisation_T": 1.16, "site_moments_μB": {"Nb": -0.98, "Fe": 2.4, "Ga": -0.08}, "spin_polarisation_at_fermi_level_percent": 23, "list_of_orders": [{"order": "the ground state's order (spins opposed in none of the Fe–Fe pairs at 2.39 Å, none at 2.41 Å and all of the Fe–Nb pairs at 2.82 Å)", "energy_meV_per_magnetic_atom": 0}, {"order": "spins opposed in half of the Fe–Fe pairs at 2.39 Å, none at 2.41 Å and 3/4 of the Fe–Nb pairs at 2.82 Å (0.4 μB on Nb)", "energy_meV_per_magnetic_atom": 115}, {"order": "spins opposed in 2/3 of the Fe–Fe pairs at 2.39 Å and none at 2.41 Å (no moment on Nb)", "energy_meV_per_magnetic_atom": 175}]}, "ground_state": {"method": "r²SCAN", "program": "dft", "energy_above_hull_meV_per_atom": 98}, "notes_on_the_results": {"notes": ["By their coarse meshes of k-points, the list's energies can be several meV off.", "This is the lowest state found from 11 collinear starts. The list's distances and energies, per Fe, are from rougher runs with fewer k-points, on the structure relaxed from parallel spins. Some spins of a parallel start turned over by themselves, so there is no relaxed parallel state to compare with. The list leaves out further states, from +233 up."]}}